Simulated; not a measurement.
{"formula": "Ag2CdSiSe2S2", "space_group": "C2", "property": "point defect", "of": {"defect": "N on Se's site"}, "method": {"name": "r²SCAN supercell at one k-point, searched from several starting structures in PBEsol, corrected for its size, and set against HSE06's band edges", "program": "VASP 6.6.1, with our DFT code for the band edges and the permittivity, and pydefect 0.10.1 for the correction", "known_error": "Twenty-four acceptors' levels were 0.26 eV from measured ones on average, and mostly too deep; formation energies were 0.5 eV off for Schottky and Frenkel pairs, nearly all in halides, and a like calculation of neutral oxygen vacancies was 0.8 eV off."}, "notes": ["Charges from +1 to −1 were calculated, in a supercell of 48 atoms whose images lie 10.8 Å apart. There, at one mean-value k-point, away from Γ, VASP relaxed nine defect structures with PBEsol, and then, with r²SCAN, the best at each charge that the defect held. A relaxation stops, often at its first step in the second functional, once it is predicted to gain under 4 meV more in the first or 8 meV in the second, and that gain is counted. One that runs out of steps may have up to 50 meV left. The size correction (after Kumagai and Oba) uses a static permittivity of 8.7 to 10.2 by axis.", "N₂ is taken as no richer than at 1000 K and 1 bar, and all else is at 0 K.", "Only the nearest neighbours are listed, so longer bonds may be left out.", "The remaining notes are on the crystal's structure and ground state.", "r²SCAN puts Cu's and Ag's filled d levels too high, so such a compound's gap is typically 0.6 to 1.1 eV too narrow, and can close."], "caution": "Some of these results are doubtful; see the notes after them.", "structure": {"cell": {"a": 13.061, "b": 5.675, "c": 5.685, "beta": 115.06}, "sites": [["Ag", "4c", 0.2498, 0, 0.2875], ["Cd", "2a", 0, 0.5184, 0], ["Si", "2b", 0, 0.0255, 0.5], ["Se", "4c", 0.1207, 0.7959, 0.8344], ["S", "4c", 0.1065, 0.2337, 0.3819]], "relaxed_in": "r²SCAN", "starting_structure": "a calculated one from the Open Quantum Materials Database"}, "values": {"host_band_gap_eV": 1.72, "stable_charges": [0, -1], "further_charges_may_be_stable": true, "transition_levels": [{"charges": "0/-1", "above_valence_band_eV": null, "below_conduction_band_eV": null}], "formation_energy_with_fermi_level_at_valence_band_top_eV": {"0": null, "-1": 3.6}, "formation_energy_with_fermi_level_in_mid_gap_eV": 2.74, "growth_for_these_energies": {"favours_the_defect": "most", "chemical_potentials_from_elements_at_0_K_eV": {"N": -1.03, "Se": -0.16}, "in_equilibrium_with": ["the phases into which the crystal would decompose, in its place", "N₂ gas at 1000 K and 1 bar", "solid CdSe from the Materials Project", "solid SiS₂ from the Materials Project", "solid Ag₈SiSe₆ from Alexandria", "solid Ag₂CdSiS₄ (structure by analogy)", "solid Si₃N₄ from the Materials Project"]}, "unpaired_electrons": {"0": 1, "-1": 0}}, "ground_state": {"method": "r²SCAN", "program": "our DFT code", "energy_above_hull_meV_per_atom": 33, "magnetic_order": "none"}, "notes_on_the_results": {"notes": ["Aligned by the mean electrostatic potential, HSE06's valence-band top lies 0.44 eV below r²SCAN's, and its conduction-band bottom 0.19 eV above r²SCAN's, whose gap is 1.09 eV with the supercell's settings. Unless it is said below, a deep level stays put while those edges move, so its depth changes by that edge's shift.", "At a charge of 0 the hole has a wide orbital made of the band's own states, so that hole's energy is counted from the valence-band top, and moves with it from r²SCAN to HSE06. It isn't clear whether one of its orbitals shifts with a band edge from r²SCAN to HSE06, which leaves its acceptor level (between 0.13 and 0.56 eV above the valence-band top) unsettled.", "At a charge of −1, it has 1 Si at 1.67 Å, 1 Cd at 2.20 Å and 2 Ag at 2.24 Å, where Se had 1 Si at 2.29 Å, 2 Ag at 2.67 Å and 1 Cd at 2.67 Å, and lies 0.4 Å off the site, and 2 Ag atoms have moved 0.7 Å towards the defect's site. At a charge of 0, with one unpaired electron and 44% of the atoms' spin on one N and two Ag, it has 1 Si at 1.69 Å, 2 Ag at 2.21 Å and 1 Cd at 2.24 Å, where Se had 1 Si at 2.29 Å, 2 Ag at 2.67 Å and 1 Cd at 2.67 Å, and lies 0.4 Å off the site, and 2 Ag atoms have moved 0.8 to 0.9 Å towards the defect's site.", "These energies put the crystal 33 meV per atom above its competing phases of other formulas, so it is taken as level with them, which narrows the chemical potentials' range or fixes them.", "At a charge of +1 at least one starting structure didn't settle, or rearranged the whole cell, and is left out.", "These further numbers aren't settled. At a charge of 0 the search for a trapped hole found one that is bound by 0.51 eV, but only 23% of it lies on its leading atom. The distortion that traps the hole costs 0.23 eV, so that its light would peak at 0.98 eV.", "These numbers aren't settled, and are only for information. With the Fermi level at the valence-band top, the formation energy came out at 3.47 eV at a charge of 0. Counted from the valence-band top, the runs put the level (0/−1) at 0.13 eV.", "With the Fermi level at the valence-band top, the formation energy is 3.76 eV at a charge of +1. By these runs that charge is never stable, and in a larger cell the defect may not keep it."]}, "run_times": {"this_property": ["Our DFT code, r²SCAN single point (8 atoms, 48 k-points): 9 s on 4 vCPUs (Intel Xeon 6975P-C).", "Our DFT code, HSE06 single point with band energies (8 atoms, 75 k-points, bands at 2 k-points): 75 s on 16 vCPUs (AMD EPYC).", "Our DFT code, r²SCAN single point with band energies (8 atoms, 5×5×5 k-mesh, bands at 4 k-points): 21 s on 4 vCPUs (AMD EPYC).", "Our DFT code, r²SCAN DFPT Γ-point phonons, permittivity and Born charges with their ground state (8 atoms, 128 k-points, further k-points of its own for the field's response): 4.7 min on 16 vCPUs (Intel Xeon).", "pydefect, finite-size charge corrections, 12 runs: 2 to 3 s each on 4 vCPUs (AMD EPYC), summing to 31 s.", "Its runs, timed or not, include those on the perfect crystal, and any on an element, but not those behind its hull of competing phases."]}}